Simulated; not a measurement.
{"formula": "Y2Ir4CuSi3", "space_group": "P-4m2", "property": "plasma frequency and Fermi velocity", "method": {"name": "r²SCAN", "program": "The DFT code and BoltzTraP2 26.3.1", "known_error": "In our tests on 28 metals, its plasma frequencies missed the measured ones by 13% in the median and were mostly too high, most of all in the magnets Fe and FeSn, at 1.7 and 2.6 times the measured."}, "notes": ["BoltzTraP2 interpolated the bands from 135 irreducible k-points. The sums over the Fermi surface are at 300 K, without spin–orbit coupling. The plasma frequency is Drude's, unscreened. All electrons are taken to have one mean free path λ, which isn't calculated. Correlations that make electrons heavier are left out."], "structure": {"cell": {"a": 4.089, "c": 9.907}, "sites": [["Y", "2g", 0, 0.5, 0.2548], ["Ir", "1a", 0, 0, 0], ["Ir", "1b", 0.5, 0.5, 0], ["Ir", "2g", 0, 0.5, 0.6352], ["Cu", "1c", 0.5, 0.5, 0.5], ["Si", "1d", 0, 0, 0.5], ["Si", "2g", 0, 0.5, 0.8712]], "relaxed_in": "r²SCAN", "starting_structure": "a calculated one from the Alexandria database"}, "values": {"plasma_frequency_eV": 3.42, "rms_fermi_velocity_1e5_m_per_s": 3.76, "resistivity_times_mean_free_path_1e-16_ohm_m2": 17.6, "lowest_plasma_frequency_eV": 2.27, "highest_plasma_frequency_eV": 3.87, "resistivity_times_mean_free_path_along_best_axis_1e-16_ohm_m2": 14.0, "resistivity_times_mean_free_path_along_worst_axis_1e-16_ohm_m2": 35.8}, "ground_state": {"method": "r²SCAN", "program": "dft", "energy_above_hull_meV_per_atom": 38, "magnetic_order": "none"}, "notes_on_the_results": {"notes": ["The plasma frequency is 3.87 eV in the ab plane and 2.27 along c, with a root mean square of 3.42. On their own k-mesh, these sums have 0.52 states per eV and atom at the Fermi level.", "The resistivity times λ is 14.0 × 10⁻¹⁶ Ω m² in the ab plane and 35.8 along c, with a harmonic mean of 17.6."]}, "run_times": {"this_property": ["r²SCAN single point with band energies (10 atoms, 256 k-points, bands at 56 k-points): 22 s on 4 vCPUs (AMD EPYC).", "r²SCAN single point with band energies, 2 runs (10 atoms, 256 k-points): 13 s (bands at 135 k-points) and 24 s (bands at 320 k-points) on 16 vCPUs (AMD EPYC).", "BoltzTraP2, band interpolation and Boltzmann transport, 2 runs (10 atoms, 7 bands): 3 s (56 irreducible k-points) and 3 s (135 irreducible k-points) on 4 vCPUs (AMD EPYC).", "Together these used 12 vCPU-minutes."]}}